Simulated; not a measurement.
{"kind": "a ferroelectric domain wall in a random alloy", "material": "Al₀.₆₆₇Y₀.₃₃₃N", "phase": "wurtzite (P6₃mc), whose non-polar parent has flat hexagonal layers. That phase is assumed, and needn't be the stable one, nor switch in practice", "condition": "on its own relaxed lattice", "wall": "180° wall on (21-30), an IDB* with a kink every 2½ cells, whose step moves those kinks", "method": "Plane-wave PAW DFT at 0 K, with no applied field and no zero-point energy, in the DFT code, whose builds are named with the runs below. The main method is r²SCAN+rVV10, on whose forces the structures were relaxed. The periodic cell has 216 sites and two walls, and is 30 Å long. It holds one random arrangement (number 1), with the guests spread evenly over the planes, and its lattice is the single domain's, relaxed in the host's shape. The wall's energy is the mean of four walls, from two cells in which the domains have changed places, so that the alloy's local preference for either domain cancels. One wall was then put at four places, 1.1 Å apart, which climbing elastic bands join. The learned potential PET-MAD proposed starts and steps. It relaxed 6 shaken copies of each single domain, 11 of each place of the wall and several starting paths for each band, and DFT tried the lowest. A copy of a single domain in which a row had reversed wasn't counted, though in a rich alloy one can be lower. The values in r²SCAN, PBEsol, LDA and HSE06 are single points on the main method's structures, stretched as each one's lattice of the pure host is, which tend to agree better than separate relaxations would. In a rich alloy the pure host's stretch leaves the other methods under stress. The DFT code's energies are on a shifted 2×2×1 k-mesh, at a cutoff of 540 eV (510 in HSE06). Its search for lower electronic states was on for each of those points, which were closed shells, without spin. Each step reverses only two columns, so its barrier goes by the few cations in those, and no mean is given.", "numerical_checks": "One arrangement in a small cell is only a sample. Along one series of AlScN the wall's energy strayed from a smooth trend by up to about 20%. Barriers hold only for the cell that is named, since in AlN eight lone defects' effects on one changed by 100% of their mean size, on average, in a cell of twice the area.", "series": ["The 180° wall on (21-30), an IDB* with a kink every 2½ cells, whose step moves those kinks, in AlN alloyed with Y, in arrangement 1, changing the share of its Al that is replaced", "The 180° wall on (21-30), an IDB* with a kink every 2½ cells, whose step moves those kinks, in AlN with about 33% of its Al replaced, in arrangement 1, changing the guests"], "lab_check": "No measured barrier or binding energy was found, nor any directly measured wall energy, so those are unchecked. The main method met five of six marks on walls' structure and gap, which were set beforehand. At GaN's (10-10) wall one domain's Ga layers lie 7.5 pm along c from the other's N layers, against a measured 8 ± 1 (7% less), and the wall expands by 4.7 pm, against 0 ± 4, which is the miss (1.7% of the planes' spacing; Labat et al., doi:10.1021/acsnano.5b03857). That plane is lower than (11-20), as is seen. The gap there is unchanged within 0.4%, where luminescence suggests a fall of 0.55% (arXiv:1607.04036). That met its mark only barely, so small changes of a gap shouldn't be trusted. In GaN with 31% Sc, the steps between facing columns are 2% larger for the metals, and 15% smaller for N, than those imaged in a film that its authors modelled at that share (arXiv:2312.08645).", "wall_energy_mJ_per_m2": {"r²SCAN+rVV10": 219, "r²SCAN": 212, "PBEsol": 206, "LDA": 217, "HSE06": 207}, "agreement": "The methods agree on the sign of the wall's energy, and span 6% of the largest value.", "frame": "The wall lies in the xy plane, with the domain A above it and B below, and a step moves it upwards, so that B grows. From the non-polar parent, A's cations are shifted against its anions towards +x, and B's towards −x, and at a 90° wall both towards +z as well. A row is a line of atoms along x.", "steps": [{"band": 1, "cations_in_the_rows_that_reverse": {"Al": 2, "Y": 2}, "top_over_its_first_and_last_end_eV": {"r²SCAN+rVV10": [0.897, 0.004], "r²SCAN": [0.898, 0.008], "PBEsol": [0.778, 0.012], "LDA": [0.817, 0.011], "HSE06": [0.879, 0.013]}, "highest_climb_between_its_images_upwards_and_downwards_eV": {"r²SCAN+rVV10": [0.9, 0.17]}}, {"band": 2, "cations_in_the_rows_that_reverse": {"Al": 2, "Y": 2}, "top_over_its_first_and_last_end_eV": {"r²SCAN+rVV10": [0.023, 0.838], "r²SCAN": [0.026, 0.858], "PBEsol": [0.026, 0.81], "LDA": [0.026, 0.82], "HSE06": [0.029, 0.885]}, "highest_climb_between_its_images_upwards_and_downwards_eV": {"r²SCAN+rVV10": [0.08, 0.84]}}, {"band": 3, "cations_in_the_rows_that_reverse": {"Al": 3, "Y": 1}, "top_over_its_first_and_last_end_eV": {"r²SCAN+rVV10": [0.526, 0.1], "r²SCAN": [0.513, 0.093], "PBEsol": [0.449, 0.078], "LDA": [0.481, 0.092], "HSE06": [0.484, 0.069]}, "highest_climb_between_its_images_upwards_and_downwards_eV": {"r²SCAN+rVV10": [0.53, 0.5]}}], "in_r²SCAN+rVV10": {"lattice_Å": {"a": 3.339, "c": 5.2}, "shift_between_the_domains_as_a_share_of_the_pure_host's": 0.971, "wall's_area_in_the_cell_Å2": 91.9, "pure_host's_wall_energy_mJ_per_m2": 292, "bonds_and_charges": {"about": "An ion's neighbours are the counter-ions within 1.27 times the mean of its three shortest bonds.", "in_a_single_domain": {"Al": {"ions_by_number_of_neighbours": {"4": 72}, "shortest_mean_longest_bond_Å": [1.82, 1.934, 2.236], "least_and_most_Bader_charge": [2.45, 2.49]}, "N": {"least_and_most_Bader_charge": [-2.5, -2.01]}, "Y": {"ions_by_number_of_neighbours": {"4": 29, "5": 7}, "shortest_mean_longest_bond_Å": [2.137, 2.242, 2.795], "least_and_most_Bader_charge": [1.92, 2.01]}}, "within_2.9_Å_of_the_walls": {"Al": {"ions_by_number_of_neighbours": {"4": 31}, "shortest_mean_longest_bond_Å": [1.828, 1.938, 2.151], "least_and_most_Bader_charge": [2.46, 2.49]}, "N": {"least_and_most_Bader_charge": [-2.5, -2.02]}, "Y": {"ions_by_number_of_neighbours": {"4": 13, "5": 4}, "shortest_mean_longest_bond_Å": [2.13, 2.246, 2.811], "least_and_most_Bader_charge": [1.92, 2.0]}}}}, "gap_on_the_k-mesh,_which_misses_Γ,_in_a_single_domain_and_with_the_walls_eV": {"r²SCAN+rVV10": [3.48, 3.22], "HSE06": [4.28, 4.02]}, "structure_in_r²SCAN+rVV10": {"about": "The atoms within 2.9 Å of the plane where the domains were joined, in Å.", "cell": [[10.399, 0.0, 0.0], [0.0, 8.835, 0.0], [-0.02, 3.021, 29.582]], "atoms": ["Al 2.072 4.313 -2.554", "N 0.158 4.306 -2.413", "Al 7.414 4.440 -2.665", "N 5.587 4.627 -2.737", "Al -0.656 8.268 -1.813", "N 2.855 8.485 -2.000", "Y 5.062 8.202 -2.025", "N 7.755 8.234 -1.876", "Al 2.020 1.240 -1.617", "N 0.057 1.206 -1.535", "Al 7.352 1.440 -1.650", "N 5.493 1.458 -1.781", "Al -0.527 5.061 -0.811", "N 2.802 4.919 -0.953", "Y 5.068 4.966 -0.647", "N 7.863 5.077 -0.805", "Y 2.284 7.025 -0.473", "N -0.090 6.940 -0.480", "Al 7.381 6.933 -0.407", "N 5.249 7.072 -0.152", "Al 0.147 1.770 0.252", "N 2.278 1.535 0.328", "Y 5.082 1.736 0.375", "N 7.412 2.050 0.147", "Y 2.449 3.672 0.839", "N -0.353 3.641 0.518", "Al 8.043 3.712 0.619", "N 4.695 3.729 1.159", "Al 0.098 7.620 1.368", "N 2.006 7.653 1.629", "Al 5.506 7.426 1.660", "N 7.379 7.345 1.404", "Al 2.829 0.458 1.976", "N -0.370 0.613 1.598", "Y 7.843 0.624 1.801", "N 4.820 0.314 2.137", "Y -0.194 4.364 2.679", "Al 5.532 4.285 2.710", "N 7.560 4.269 2.539", "N -0.598 6.515 2.700", "Al 7.911 6.296 2.829"]}, "run_times": ["r²SCAN+rVV10 relaxation of the unit cell, with starts or steps proposed by the learned potential PET-MAD, and its Berry phases (4 atoms): 26 s on 8 vCPUs (AMD EPYC).", "r²SCAN+rVV10 relaxations and elastic bands of a clean wall in the DFT code, with starts or steps proposed by the learned potential PET-MAD (108 atoms): 710 s on 8 vCPUs (AMD EPYC).", "r²SCAN+rVV10 single points, with a search for lower electronic states (108 atoms): 142 s on 8 vCPUs (AMD EPYC).", "r²SCAN+rVV10 relaxations of the alloy's two single domains, in the DFT code, with starts or steps proposed by the learned potential PET-MAD (216 atoms): 580 s on 8 vCPUs (AMD EPYC).", "r²SCAN+rVV10 relaxations of the alloy with the wall at one place, in the DFT code, with starts or steps proposed by the learned potential PET-MAD, 5 runs (216 atoms): 284 to 368 s each on 8 vCPUs (AMD EPYC).", "r²SCAN+rVV10 elastic bands of one step of the wall, in the DFT code, with starts or steps proposed by the learned potential PET-MAD, 2 runs (216 atoms): 1,279 to 1,446 s each on 8 vCPUs (AMD EPYC).", "r²SCAN+rVV10 elastic bands of one step of the wall, in the DFT code, with starts or steps proposed by the learned potential PET-MAD (216 atoms): 1,832 s on 16 vCPUs (AMD EPYC).", "r²SCAN+rVV10 single points, with a search for lower electronic states (216 atoms): 1,632 s on 16 vCPUs (AMD EPYC).", "r²SCAN relaxation of the unit cell, with starts or steps proposed by the learned potential PET-MAD, and its Berry phases (4 atoms): 22 s on 8 vCPUs (AMD EPYC).", "r²SCAN single points, with a search for lower electronic states (216 atoms): 926 s on 16 vCPUs (AMD EPYC).", "PBEsol relaxation of the unit cell, with starts or steps proposed by the learned potential PET-MAD, and its Berry phases (4 atoms): 20 s on 8 vCPUs (AMD EPYC).", "PBEsol single points, with a search for lower electronic states (216 atoms): 239 s on 16 vCPUs (AMD EPYC).", "LDA relaxation of the unit cell, with starts or steps proposed by the learned potential PET-MAD, and its Berry phases (4 atoms): 17 s on 8 vCPUs (AMD EPYC).", "LDA single points, with a search for lower electronic states (216 atoms): 303 s on 16 vCPUs (AMD EPYC).", "HSE06 relaxation of the unit cell, with starts or steps proposed by the learned potential PET-MAD (4 atoms): 19 s on 8 vCPUs (AMD EPYC).", "HSE06 single points, with a search for lower electronic states (216 atoms): 154 s on one H200."]}